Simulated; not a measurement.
{"formula": "Sr3Ag2Sb3", "space_group": "Cmcm", "property": "relaxed structure and formation energy", "method": {"name": "r²SCAN+rVV10", "program": "dft"}, "notes": ["A learned potential took the relaxation's first steps, and DFT finished it. No distortion of lower symmetry was looked for, except any that an order of spins or orbitals brings, so the crystal may be unstable against one.", "The values with spin–orbit coupling rest on a further run, with no atom moved. All the others leave it out.", "The hull is built from a list of measured and predicted phases of these elements, in the same method. Most of those were relaxed by a learned potential and then loosely by DFT, which in a few left the potential's cell as it was.", "In our tests the cohesive energies of 22 transition metals missed by 0.4 eV per atom on average, and a compound carries its elements' errors in proportion.", "The states at the Fermi level are averaged over about 0.1 eV.", "A label such as Sr1 counts that element's sites, in the structure's order.", "The formation energy is relative to fcc Sr (ferromagnetic in r²SCAN+rVV10, unlike the real metal; the moments lower that metal by about 8 meV per Sr atom), fcc Ag and rhombohedral Sb.", "Our list of phases has no other structure of this formula, so none was compared."], "structure": {"cell": {"a": 4.745, "b": 12.107, "c": 16.162}, "sites": [["Sr", "4c", 0, 0.1488, 0.25], ["Sr", "8f", 0, 0.419, 0.1026], ["Ag", "8f", 0, 0.2736, 0.6007], ["Sb", "4c", 0, 0.8541, 0.25], ["Sb", "8f", 0, 0.1252, 0.0475]], "relaxed_in": "r²SCAN+rVV10", "before_relaxation": {"source": "a calculated one from the Alexandria database", "space_group": "Cmcm", "cell": {"a": 4.796, "b": 12.266, "c": 16.33}, "sites": [["Sr", "4c", 0, 0.1497, 0.25], ["Sr", "8f", 0, 0.4185, 0.103], ["Ag", "8f", 0, 0.2738, 0.6008], ["Sb", "4c", 0, 0.8545, 0.25], ["Sb", "8f", 0, 0.1249, 0.0468]]}}, "values": {"formation_energy_eV_per_atom": -0.848, "energy_above_hull_meV_per_atom": 95, "cohesive_energy_eV_per_atom": 3.42, "band_gap_eV": 0.0, "states_at_fermi_level_per_eV_per_atom": 0.28, "unenhanced_sommerfeld_coefficient_mJ_per_K2_per_mol_of_atoms": 0.65, "density_g_per_cm3": 6.04, "volume_Å3_per_atom": 29.02, "magnetic_order": "none", "formation_energy_with_spin_orbit_eV_per_atom": -0.849, "band_gap_with_spin_orbit_eV": 0.0, "states_at_fermi_level_with_spin_orbit_per_eV_per_atom": 0.27, "dimensions_of_bonding": 3, "is_polar": false, "nearest_neighbours_Å": {"Ag–Sb": 2.81, "Sr–Sb": 3.29, "Sr–Ag": 3.33}, "neighbours": {"Sr1": "5 Sb (2 at 3.29, 2 at 3.44 and 1 at 3.57 Å) and 4 Ag at 3.51 Å", "Sr2": "4 Ag (2 at 3.33, 1 at 3.72 and 1 at 3.73 Å), 7 Sb at 3.43 to 3.67 Å and 1 Sr at 3.85 Å", "Ag": "4 Sb (2 at 2.81, 1 at 2.87 and 1 at 2.99 Å) and 6 Sr at 3.33 to 3.73 Å", "Sb1": "2 Ag at 2.87 Å (115° apart) and 7 Sr (2 at 3.44, 4 at 3.45 and 1 at 3.57 Å)", "Sb2": "3 Ag (2 at 2.81 and 1 at 2.99 Å), 6 Sr at 3.29 to 3.67 Å and 1 Sb at 3.40 Å"}, "lowest_mixture_of_other_formulas": [{"formula": "SrAgSb", "space_group": "P6_3/mmc", "share_of_atoms": 0.75, "formation_energy_eV_per_atom": -0.87, "structure_is_by_analogy": true}, {"formula": "SrSb", "space_group": "P-62m", "share_of_atoms": 0.25, "formation_energy_eV_per_atom": -1.161, "structure_is_by_analogy": true}], "energy_above_that_mixture_meV_per_atom": 95}, "notes_on_the_results": {"notes": ["No lower state came from starting with parallel or opposed spins.", "Its electrons could fill whole bands, but these overlap the next by at least 0.90 eV."], "on_the_method": {"known_error": "On compounds with a large volume per atom in our tests, it missed measured formation enthalpies by 0.06 eV per atom and volumes by 1.7% on average. Its competing phases and elements may have used any of our builds. Put on one zero, their energies agreed within 0.13 meV per atom in nine of ten, but about one magnetic run in fifty ended in another state."}}, "run_times": {"relaxation_and_ground_state": ["The learned potential PET-MAD, first guess at the structure, which DFT may not use (16 atoms): 14 s on 4 vCPUs (AMD EPYC).", "r²SCAN+rVV10 single point (16 atoms, 24 k-points, spin-polarised): 54 s on 4 vCPUs (Intel Xeon).", "r²SCAN+rVV10 single point, 9 runs: from 8 s (16 atoms, 96 k-points, light settings) to 49 s (16 atoms, 96 k-points, spin-polarised, light settings) on 16 vCPUs, summing to 4.4 min.", "r²SCAN+rVV10 relaxation (16 atoms, 96 k-points, 5 steps): 24 s on 16 vCPUs (Intel Xeon).", "r²SCAN+rVV10 single point with band energies (16 atoms, 120 k-points, bands at 112 k-points): 29 s on 16 vCPUs (Intel Xeon).", "r²SCAN+rVV10 single point with density of states (16 atoms, 54 k-points, 432-point k-mesh for the density of states): 33 s on 16 vCPUs (Intel Xeon).", "r²SCAN+rVV10+SOC single point with density of states (16 atoms, 54 k-points, 432-point k-mesh for the density of states): 98 s on 16 vCPUs (Intel Xeon).", "Together these used 2.1 vCPU-hours."]}}